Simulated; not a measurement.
{"formula": "Bi2ZnVO6", "space_group": "P4mm", "property": "band gap", "method": {"name": "HSE06, without phonons or spin–orbit coupling, but for the values that name the coupling", "program": "dft", "known_error": "In our tests on seven magnetic oxides of Ti or V, HSE06's gap was 0.9 to 2.2 eV wider than the measured one."}, "notes": ["Whether the gap is direct is judged in the zone of the magnetic cell, which is twice as large as the crystal's primitive cell and folds its bands.", "HSE06 can hold up moments and open a false gap in a compound that is really a metal, as many with one d electron or a mixed valence are.", "That is with the moments along c, and is only an estimate, since a magnet's band edges may be other states in the two methods.", "The remaining notes are on the crystal's structure and ground state.", "r²SCAN+U can choose the wrong magnetic order, or give one to a crystal that really has none.", "A U can give moments to a compound with one d electron that really has none, as it does the metal SrVO₃, and VO₂, whose ions really pair."], "structure": {"cell": {"a": 5.254, "c": 4.845}, "sites": [["Bi", "2c", 0.5, 0, 0], ["Zn", "1a", 0, 0, 0.445], ["V", "1b", 0.5, 0.5, 0.4199], ["O", "1a", 0, 0, 0.8332], ["O", "1b", 0.5, 0.5, 0.768], ["O", "4d", 0.2601, 0.2601, 0.2728]], "relaxed_in": "r²SCAN+U (U = 1 eV on V)", "starting_structure": "a calculated one from the Alexandria database"}, "values": {"band_gap_eV": 2.4, "gap_type": "indirect", "least_direct_gap_eV": 2.62, "band_gap_with_spin_orbit_eV": 2.16, "sizes_of_the_largest_moments_within_atomic_spheres_μB": {"V": 0.71}}, "ground_state": {"method": "r²SCAN+U", "program": "dft", "energy_above_hull_meV_per_atom": 39, "band_gap_eV": 1.49, "band_gap_with_spin_orbit_eV": 1.24, "magnetic_order": "antiferromagnetic"}, "notes_on_the_results": {"notes": ["The gap with spin–orbit coupling is HSE06's, less the 0.24 eV that the coupling takes from the gap in r²SCAN+U on this structure."]}, "run_times": {"this_property": ["HSE06 single point with band energies (20 atoms, 3×3×3 k-mesh, bands at 4 k-points, spin-polarised): 51 s on 16 vCPUs (AMD EPYC)."]}}